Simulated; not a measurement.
{"formula": "SrCaPt2Sn4", "space_group": "Amm2", "property": "optical response and colour of a metal", "method": {"name": "r²SCAN", "program": "dft", "known_error": "In our tests on 21 metals, its reflectance near 633 nm missed the measured one by 4 percentage points in the median, but by 19 to 28 in copper, TiN and AuAl₂, and in an earlier test by 38 in VN."}, "notes": ["The spectrum is that of independent particles, without local fields or spin–orbit coupling. The free electrons' damping isn't calculated, but taken as 0.1 eV. The transitions between bands are smeared by 0.1 eV, and their lifetimes, which would smooth peaks and dips, are left out.", "A reflectance is a flat surface's at normal incidence, and the colour is that of its mirror reflection in daylight. They and ε are means over polarisations. The film is free-standing and has that mean ε, and the sunlight is AM1.5G. The sphere is far smaller than the wavelength, and a value for a range is a mean over photon energy.", "The lowest plasmon is taken as the first energy at which ε₁ rises through zero with an ε₂ under 2, or under 5 if that zero is sharp. The strongest peak of energy loss can lie far higher. Over 8 eV ε₁ often grazes zero, so the plasmon can be many eV wide, and another zero could have counted. Its energy hasn't been tested against measurement."], "values": {"unscreened_plasma_energy_of_free_electrons_eV": 4.56, "least_unscreened_plasma_energy_over_polarisations_eV": 4.3, "polarisation_of_plasmon_and_onset": "along a", "lowest_plasmon_eV": 13.0, "interband_onset_eV": null, "reflectance_percent": {"450 nm": 50, "550 nm": 49, "633 nm": 47, "650 nm": 47}, "permittivity_at_633_nm": {"ε1": 3.4, "ε2": 16}, "interband_ε2": {"0.5 eV": 28, "0.75 eV": 31, "1 eV": 19, "1.25 eV": 15, "1.5 eV": 15, "2 eV": 16, "3 eV": 14, "5 eV": 6.5}, "colour_CIELAB": {"L*": 76, "a*": -1, "b*": -1, "C*": 2}, "sunlight_absorbed_by_an_opaque_piece_percent": 45, "daylight_through_a_10_nm_film_percent": 27, "width_of_hyperbolic_range_eV": 0.0, "absorption_of_a_small_sphere_in_water_um2_per_um3": {"400 to 700 nm": 16, "700 to 1350 nm": 7.9}, "mean_interband_ε2_from_800_to_2500_nm": 21}, "structure": {"cell": {"a": 7.6, "b": 4.407, "c": 11.526}, "sites": [["Sr", "2a", 0, 0, 0], ["Ca", "2b", 0.5, 0, 0.132], ["Pt", "2a", 0, 0, 0.2733], ["Pt", "2b", 0.5, 0, 0.8601], ["Sn", "4c", 0.2066, 0, 0.7125], ["Sn", "4c", 0.2984, 0, 0.4173]], "relaxed_in": "r²SCAN", "starting_structure": "a calculated one from the Open Quantum Materials Database"}, "ground_state": {"method": "r²SCAN", "program": "dft", "energy_above_hull_meV_per_atom": 24, "magnetic_order": "none"}, "notes_on_the_results": {"notes": ["The free electrons' plasma energy is 4.56 eV (5.0 along a, 4.4 along b and 4.3 along c). The plasmon is given for light polarised along a, where the crystal conducts best. That polarisation's ε₁ first rises through zero at 1.40 eV, but with an ε₂ of 13 that is too damped to count as a plasmon. The lowest zero that is sharp, or has little loss, is the plasmon at 13.00 eV.", "For light polarised along a, the ε₂ of the transitions between bands is already over 1 at 0.3 eV, the lowest energy that is looked at, so no onset is given. A clear window, in which it stays under 1 just above the plasmon, is looked for only where the plasmon lies under 5 eV.", "At 633 nm, depending on the polarisation, it reflects 46% along a, 43% along b and 53% along c, a contrast of 9 points by the unrounded values.", "The absorption of a small sphere of it in water has no strong, clear peak between 0.5 and 5 eV, but rises to 76 μm² per μm³ by 5 eV. The sphere's plasmon needs ε₁ near −3.5 and a small ε₂.", "From 1.96 eV to 3.43 eV, ε₁ is negative for one polarisation and positive for another, and that is the widest of several such stretches. But to count as hyperbolic it has to be larger in size than ε₂ in both, and no such range is 0.05 eV wide. Within that stretch it comes nearest at 2.46 eV, where ε is 2.2 + 18i along a, 5.6 + 16i along b and −5.3 + 15i along c."]}, "run_times": {"this_property": ["r²SCAN single point with independent-particle optics (8 atoms, 320 k-points, 80-point k-mesh for the optics, 132 bands, k·p interpolation between the k-points): 2.2 min on 4 vCPUs (AMD EPYC)."]}}